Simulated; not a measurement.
{"formula": "Ti5Zn", "space_group": "P-62m", "property": "plasma frequency and Fermi velocity", "method": {"name": "r²SCAN", "program": "The DFT code and BoltzTraP2 26.3.1", "known_error": "In our tests on 28 metals, its plasma frequencies missed the measured ones by 13% in the median and were mostly too high, most of all in the magnets Fe and FeSn, at 1.7 and 2.6 times the measured."}, "notes": ["BoltzTraP2 interpolated the bands from 1050 irreducible k-points. The sums over the Fermi surface are at 300 K, without spin–orbit coupling. The plasma frequency is Drude's, unscreened. All electrons are taken to have one mean free path λ, which isn't calculated. Correlations that make electrons heavier are left out.", "These are the figures of the magnetic order that is given, and can change much with that order."], "caution": "The crystal's structure or ground state is in some doubt; see the notes after the results.", "structure": {"cell": {"a": 4.982, "c": 4.64}, "sites": [["Ti", "2c", "1/3", "2/3", 0], ["Ti", "3g", 0.3183, 0, 0.5], ["Zn", "1a", 0, 0, 0]], "relaxed_in": "r²SCAN", "starting_structure": "a calculated one from the Open Quantum Materials Database"}, "values": {"plasma_frequency_eV": 1.46, "rms_fermi_velocity_1e5_m_per_s": 1.79, "resistivity_times_mean_free_path_1e-16_ohm_m2": 44.1, "lowest_plasma_frequency_eV": 1.23, "highest_plasma_frequency_eV": 1.85, "resistivity_times_mean_free_path_along_best_axis_1e-16_ohm_m2": 29.4, "resistivity_times_mean_free_path_along_worst_axis_1e-16_ohm_m2": 58.9, "spin_polarisation_of_current_percent": -2}, "ground_state": {"method": "r²SCAN", "program": "dft", "energy_above_hull_meV_per_atom": 57, "magnetic_order": "ferromagnetic", "kind_of_order_is_decided_in_this_method": false}, "notes_on_the_results": {"notes": ["The plasma frequency is 1.23 eV in the ab plane and 1.85 along c, with a root mean square of 1.46.", "The resistivity times λ is 58.9 × 10⁻¹⁶ Ω m² in the ab plane and 29.4 along c, with a harmonic mean of 44.1.", "The mean plasma frequency is 1.02 eV for the majority spin and 1.05 eV for the minority spin, which add in squares. In these sums the two spins have 0.19 and 0.24 states per eV and atom, with root-mean-square velocities of 1.87 and 1.72 × 10⁵ m/s. With one relaxation time, the current's spin polarisation is 2%, in favour of the minority spin.", "The remaining notes are on the crystal's structure and ground state.", "The magnetic order is undecided, since the lowest states are too close to rank with confidence. DFT often gives a metal weak moments that the real one lacks, so this one's may not be real."]}, "run_times": {"this_property": ["r²SCAN single point with band energies (6 atoms, 1,100 k-points, bands at 84 k-points, spin-polarised): 68 s on 4 vCPUs (Intel Xeon).", "r²SCAN single point with band energies, 6 runs (6 atoms, 1,100 k-points, spin-polarised): from 16 s (bands at 320 k-points) to 56 s (bands at 168 k-points) on 16 vCPUs, summing to 3.4 min.", "BoltzTraP2, band interpolation and Boltzmann transport, 4 runs (6 atoms, 16 bands): from 6 s (84 irreducible k-points) to 15 s (1,050 irreducible k-points) on 4 vCPUs (AMD EPYC), summing to 38 s.", "Together these used 61 vCPU-minutes."]}}